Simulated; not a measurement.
{"formula": "Sr6ZrO8", "space_group": "Fm-3m", "property": "point defect", "of": {"defect": "La on Sr's site"}, "method": {"name": "r²SCAN supercell at one k-point, searched from several starting structures in PBEsol, corrected for its size, and set against HSE06's band edges", "program": "VASP 6.6.1, with our DFT code for the band edges and the permittivity, and pydefect 0.10.1 for the correction", "known_error": "Twenty donors' levels were 0.15 eV from measured ones on average, but the seven deeper than 0.1 eV were 0.4 off and the worst 1.4; formation energies were 0.5 eV off for Schottky and Frenkel pairs, nearly all in halides, and a like calculation of neutral oxygen vacancies was 0.8 eV off."}, "notes": ["Where La has a partly filled d or f shell, its levels are less sure, since r²SCAN misplaces such a shell.", "The remaining notes are on the crystal's structure and ground state.", "The gap in r²SCAN is typically 20 to 30% too narrow, by our tests."], "caution": "Some of these results are doubtful; see the notes after them.", "structure": {"cell": {"a": 10.145}, "sites": [["Sr", "24d", 0, 0.25, 0.25], ["Zr", "4a", 0, 0, 0], ["O", "8c", 0.25, 0.25, 0.25], ["O", "24e", 0.211, 0, 0]], "relaxed_in": "r²SCAN", "starting_structure": "a calculated one from the Alexandria database"}, "values": {"host_band_gap_eV": 5.3, "stable_charges": [1, 0], "further_charges_may_be_stable": true, "transition_levels": [{"charges": "+1/0", "above_valence_band_eV": null, "below_conduction_band_eV": null}], "formation_energy_with_fermi_level_at_valence_band_top_eV": {"+2": -3.77, "+1": -4.09, "0": null, "-1": 6.17}, "formation_energy_with_fermi_level_in_mid_gap_eV": -1.44, "growth_for_these_energies": {"favours_the_defect": "most", "chemical_potentials_from_elements_at_0_K_eV": {"La": -0.28, "Sr": 0.0}, "in_equilibrium_with": ["the phases into which the crystal would decompose, in its place", "elemental Sr", "solid SrO from the Materials Project", "solid La₂O₃ from the Materials Project"]}, "unpaired_electrons": {"+1": 0, "0": 1}}, "ground_state": {"method": "r²SCAN", "program": "our DFT code", "energy_above_hull_meV_per_atom": 19, "magnetic_order": "none"}, "notes_on_the_results": {"notes": ["Charges from +2 to −1 were calculated, in a supercell of 60 atoms whose images lie 10.1 Å apart. There, at one mean-value k-point, away from Γ, VASP relaxed 13 defect structures with PBEsol, and then, with r²SCAN, the best at each charge that the defect held. A relaxation stops, often at its first step in the second functional, once it is predicted to gain under 4 meV more in the first or 8 meV in the second, and that gain is counted. One that runs out of steps may have up to 50 meV left. The size correction (after Kumagai and Oba) uses a static permittivity of 13.7.", "Aligned by the mean electrostatic potential, HSE06's valence-band top lies 0.74 eV below r²SCAN's, and its conduction-band bottom 0.24 eV above r²SCAN's, whose gap is 4.32 eV with the supercell's settings. Unless it is said below, a deep level stays put while those edges move, so its depth changes by that edge's shift.", "It isn't known whether the defect can turn negative.", "At a charge of +1, it has 6 O at 2.45 to 2.48 Å, where Sr had 6 O at 2.54 to 2.57 Å. At a charge of 0 the defect has the localised electron. 44% of its orbital is on one La. The La's 6 bonds to O, of 2.45 to 2.48 Å, lengthen by between 0.03 and 0.10 Å.", "These energies put the crystal 19 meV per atom above its competing phases of other formulas, which is within the functional's error, so it is taken as level with them, which narrows the chemical potentials' range or fixes them.", "The following capture's numbers are only for information, and aren't settled, since the energy of one of its two charges isn't. At a charge of 0 the defect can capture a hole from the valence-band top, which frees 4.68 eV. The atoms then move, by 1.2 amu^½ Å in mass-weighted distance, and give 0.66 eV to phonons, so the emission peaks at 4.02 eV. Of that relaxation, 0.39 eV is the correction for the cell's size, mostly for the ions' polarisation beyond it. The motion and its forces are only those within the cell. By the forces that set off that motion, the phonons' mean energy is 53 meV, and so the Huang–Rhys factor is 12. That makes the band 0.44 eV wide at half its height in the cold, and 0.50 eV at 300 K. The two states' parabolas cross 6.2 eV up, which is the classical barrier to capture without light. Any error in HSE06's gap passes into these energies.", "At a charge of 0 the electron settles on La, whose empty 4f levels r²SCAN puts too low, so that charge's energy and levels aren't settled.", "These numbers aren't settled, and are only for information. With the Fermi level at the valence-band top, the formation energy came out at 0.59 eV at a charge of 0. A localised carrier's energy is from an orbital of the distorted cell without it, and moves with its band edge from r²SCAN to HSE06. Counted from the valence-band top, the runs put the level (+1/0) at 4.68 eV.", "O₂ is taken as no richer than at 1000 K and 1 bar, and all else is at 0 K. With the Fermi level less than 4.09 eV above the valence-band top its energy is below zero, so it would form until it had pushed the Fermi level back.", "At a charge of +2, where it isn't stable, the last carriers may be the band's own, which only so small a cell holds near the defect. Only the nearest neighbours are listed, so longer bonds may be left out. HSE06 often makes so wide a gap too narrow, by a few tenths of an eV or, in the widest, by over 2 eV, so levels may lie further from one edge or both than is given, and one just inside the true gap may be missed. The edges' error also passes into the formation energies of charged states, and of those with a shallow or localised carrier."]}, "run_times": {"this_property": ["Our DFT code, r²SCAN single point (15 atoms, 4×4×4 k-mesh): 7 s on 4 vCPUs (Intel Xeon 6975P-C).", "Our DFT code, HSE06 single point with band energies (15 atoms, 3×3×3 k-mesh, bands at 1 k-point): 19 s on 16 vCPUs (AMD EPYC).", "Our DFT code, r²SCAN single point with band energies (15 atoms, 4×4×4 k-mesh, bands at 4 k-points): 6 s on 4 vCPUs (Intel Xeon).", "Our DFT code, r²SCAN DFPT Γ-point phonons, permittivity and Born charges with their ground state (15 atoms, 4×4×4 k-mesh, further k-points of its own for the field's response): 73 s on 4 vCPUs (AMD EPYC 9R45).", "pydefect, finite-size charge corrections, 20 runs: 2 to 3 s each on 4 vCPUs, summing to 43 s.", "Its runs, timed or not, include those on the perfect crystal, and any on an element, but not those behind its hull of competing phases."]}}